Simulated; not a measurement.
{"formula": "CaCuV2O7", "space_group": "P2/c", "property": "band gap", "method": {"name": "HSE06, without phonons or spin–orbit coupling", "program": "dft", "known_error": "In our tests on nine magnetic oxides of copper, HSE06's gap was always wider than the measured one, by 1.4 eV on average."}, "notes": ["Excitations within a partly filled d shell can absorb light far below this gap.", "Coordinates of k are in the reciprocal axes of the conventional cell.", "The remaining notes are on the crystal's structure and ground state.", "r²SCAN can choose the wrong magnetic order, or give one to a crystal that really has none."], "caution": "The crystal's structure or ground state is in some doubt; see the notes after the results.", "structure": {"cell": {"a": 10.088, "b": 8.84, "c": 10.163, "beta": 91.43}, "sites": [["Ca", "2e", 0, 0.0657, 0.25], ["Ca", "4g", 0.3212, 0.445, 0.9326], ["Cu", "2e", 0, 0.4436, 0.25], ["Cu", "4g", 0.3063, 0.0648, 0.9097], ["V", "4g", 0.023, 0.2958, 0.5413], ["V", "4g", 0.3352, 0.203, 0.2117], ["V", "4g", 0.3362, 0.2527, 0.6171], ["O", "2f", 0.5, 0.1451, 0.25], ["O", "4g", 0.0071, 0.1244, 0.5988], ["O", "4g", 0.0193, 0.2867, 0.123], ["O", "4g", 0.0784, 0.4185, 0.8766], ["O", "4g", 0.1915, 0.3564, 0.5596], ["O", "4g", 0.2309, 0.0742, 0.2832], ["O", "4g", 0.3094, 0.3741, 0.2694], ["O", "4g", 0.3083, 0.2153, 0.0445], ["O", "4g", 0.3272, 0.2264, 0.7842], ["O", "4g", 0.3492, 0.0909, 0.5335], ["O", "4g", 0.4519, 0.3781, 0.5756]], "relaxed_in": "r²SCAN", "starting_structure": "a measured one from the Crystallography Open Database"}, "values": {"band_gap_eV": 3.62, "gap_type": "indirect", "valence_top_at": "zone-boundary point k = (0.5, 0, 0)", "conduction_bottom_at": "zone-boundary point k = (0, 0, 0.5)", "least_direct_gap_eV": 3.68, "least_direct_gap_at": "zone-boundary point k = (0, 0, 0.5)", "sizes_of_the_largest_moments_within_atomic_spheres_μB": {"Cu": 0.75}}, "ground_state": {"method": "r²SCAN", "program": "dft", "energy_above_hull_meV_per_atom": 3, "band_gap_eV": 1.55, "magnetic_order": "antiferromagnetic", "kind_of_order_is_decided_in_this_method": false}, "notes_on_the_results": {"notes": ["The remaining notes are on the crystal's structure and ground state.", "The magnetic order is undecided, since the lowest states are too close to rank with confidence.", "The gap depends on the order: in r²SCAN and on the same k-points, another state, with a net moment of 0.3 μB per formula unit, has a gap that is 0.07 eV narrower."]}, "run_times": {"this_property": ["HSE06 single point with band energies (66 atoms, 4 k-points, bands at 5 k-points, spin-polarised): 3.1 min on 32 vCPUs (AMD EPYC)."]}}